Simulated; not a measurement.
{"formula": "Ni2InTe3", "space_group": "P-3m1", "property": "relaxed structure and formation energy", "method": {"name": "r²SCAN+rVV10", "program": "dft"}, "notes": ["A learned potential took the relaxation's first steps, and DFT finished it. No distortion of lower symmetry was looked for, except any that an order of spins or orbitals brings, so the crystal may be unstable against one.", "The values with spin–orbit coupling rest on a further run, with no atom moved. All the others leave it out.", "The hull is built from a list of measured and predicted phases of these elements, in the same method. Most of those were relaxed by a learned potential and then loosely by DFT, which in a few left the potential's cell as it was.", "In our tests the cohesive energies of 22 transition metals missed by 0.4 eV per atom on average, and a compound carries its elements' errors in proportion.", "The states at the Fermi level are averaged over about 0.1 eV.", "A label such as Ni1 counts that element's sites, in the structure's order.", "The formation energy is relative to ferromagnetic fcc Ni, fcc In and trigonal Te.", "Our list of phases has no other structure of this formula, so none was compared."], "structure": {"cell": {"a": 7.605, "c": 5.376}, "sites": [["Ni", "1a", 0, 0, 0], ["Ni", "3e", 0.5, 0, 0], ["In", "2d", "1/3", "2/3", 0.2942], ["Te", "6i", 0.1711, 0.8289, 0.7635]], "relaxed_in": "r²SCAN+rVV10", "before_relaxation": {"source": "a calculated one from the Alexandria database", "space_group": "P-3m1", "cell": {"a": 7.713, "c": 5.446}, "sites": [["Ni", "1a", 0, 0, 0], ["Ni", "3e", 0.5, 0, 0], ["In", "2d", "1/3", "2/3", 0.2953], ["Te", "6i", 0.1707, 0.8293, 0.7679]]}}, "values": {"formation_energy_eV_per_atom": -0.269, "energy_above_hull_meV_per_atom": 16, "cohesive_energy_eV_per_atom": 3.6, "band_gap_eV": 0.0, "states_at_fermi_level_per_eV_per_atom": 0.4, "unenhanced_sommerfeld_coefficient_mJ_per_K2_per_mol_of_atoms": 0.95, "density_g_per_cm3": 7.59, "volume_Å3_per_atom": 22.44, "magnetic_order": "none", "formation_energy_with_spin_orbit_eV_per_atom": -0.262, "band_gap_with_spin_orbit_eV": 0.0, "states_at_fermi_level_with_spin_orbit_per_eV_per_atom": 0.42, "dimensions_of_bonding": 3, "is_polar": false, "nearest_neighbours_Å": {"Ni–Te": 2.51, "Ni–In": 2.71}, "neighbours": {"Ni1": "6 Te at 2.59 Å [NiTe₆ octahedron, angles 82 to 98°]", "Ni2": "4 Te at 2.51 Å and 2 In at 2.71 Å", "In": "3 Ni at 2.71 Å and 3 Te at 3.31 Å [3 more Te at 3.56 Å]", "Te": "3 Ni (2 at 2.51 and 1 at 2.59 Å) and 1 In at 3.31 Å"}, "shortest_distances_of_other_pairs_Å": {"Ni–Ni": 3.8}, "lowest_mixture_of_other_formulas": [{"formula": "NiTe", "space_group": "R3m", "share_of_atoms": 0.667, "formation_energy_eV_per_atom": -0.208, "structure_is_by_analogy": true}, {"formula": "InTe", "space_group": "R3m", "share_of_atoms": 0.333, "formation_energy_eV_per_atom": -0.439, "structure_is_by_analogy": true}], "energy_above_that_mixture_meV_per_atom": 16}, "notes_on_the_results": {"notes": ["Through its 6 Te, Ni1 shares edges with 6 Ni, and corners with 6 In. Through its 4 Te, Ni2 shares edges with 2 Ni and 2 In, and corners with 4 Ni (Ni–Te–Ni 98°). Through its 3 Te, In shares edges with 3 Ni, and corners with 3 Ni.", "The relaxed crystal is itself among the listed phases, one from Alexandria.", "No lower state came from starting with parallel or opposed spins."], "on_the_method": {"known_error": "On compounds with a large volume per atom in our tests, it missed measured formation enthalpies by 0.06 eV per atom and volumes by 1.7% on average. Its competing phases and elements may have used any of our builds. Put on one zero, their energies agreed within 0.13 meV per atom in nine of ten, but about one magnetic run in fifty ended in another state."}}, "run_times": {"relaxation_and_ground_state": ["The learned potential PET-OMat, first guess at the structure, which DFT may not use (12 atoms): 12 s on 4 vCPUs (AMD EPYC).", "r²SCAN+rVV10 single point, 2 runs (12 atoms): 11 s (144 k-points, light settings) and 17 s (36 k-points, spin-polarised) on 4 vCPUs (AMD EPYC).", "r²SCAN+rVV10 single point, 6 runs (spin-polarised, light settings): from 8 s (12 atoms, 144 k-points) to 28 s (24 atoms, 72 k-points) on 16 vCPUs (AMD EPYC), summing to 99 s.", "r²SCAN+rVV10 relaxation, 2 runs (12 atoms): 13 s (175 k-points, 6 steps) and 16 s (432 k-points, 4 steps) on 16 vCPUs (AMD EPYC).", "r²SCAN+rVV10 single point with band energies (12 atoms, 200 k-points, bands at 118 k-points): 15 s on 16 vCPUs (AMD EPYC).", "r²SCAN+rVV10 single point with density of states (12 atoms, 72 k-points, 576-point k-mesh for the density of states): 11 s on 16 vCPUs (AMD EPYC).", "r²SCAN+rVV10+SOC single point with density of states (12 atoms, 72 k-points, 576-point k-mesh for the density of states): 26 s on 16 vCPUs (AMD EPYC).", "Together these used 51 vCPU-minutes."]}}